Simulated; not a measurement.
{"formula": "La5CoRe3O16", "space_group": "P-1", "property": "band gap", "method": {"name": "HSE06, without phonons or spin–orbit coupling", "program": "dft", "known_error": "In our tests on 44 magnetic insulators of 3d metals, HSE06 missed the measured gap, mostly an edge of absorption, by 0.7 eV on average, and was usually too wide."}, "notes": ["The least direct gap is taken within one spin.", "Spin–orbit coupling, which is left out, may change this gap.", "An atomic sphere holds only a third to three quarters of a 4d or 5d ion's spin.", "Coordinates of k are in the reciprocal axes of the conventional cell.", "The remaining notes are on the crystal's structure and ground state.", "The magnetic orders were compared without spin–orbit coupling, which is strong on Re, and can change which is lowest.", "r²SCAN+U can choose the wrong magnetic order, or give one to a crystal that really has none."], "caution": "Some of these results are doubtful; see the notes after them.", "structure": {"cell": {"a": 5.644, "b": 5.649, "c": 10.184, "alpha": 93.53, "beta": 93.4, "gamma": 90.55}, "sites": [["La", "1a", 0, 0, 0], ["La", "2i", 0.0322, 0.5048, 0.7039], ["La", "2i", 0.4873, 0.9727, 0.3029], ["Co", "1h", 0.5, 0.5, 0.5], ["Re", "1b", 0, 0, 0.5], ["Re", "2i", 0.4448, 0.4436, 0.1046], ["O", "2i", 0.0708, 0.073, 0.6849], ["O", "2i", 0.1805, 0.2853, 0.4659], ["O", "2i", 0.2265, 0.2213, 0.1747], ["O", "2i", 0.229, 0.6956, 0.1341], ["O", "2i", 0.3018, 0.8084, 0.4973], ["O", "2i", 0.2968, 0.7648, 0.8659], ["O", "2i", 0.3104, 0.3055, 0.935], ["O", "2i", 0.4546, 0.4561, 0.7]], "relaxed_in": "r²SCAN+U (U = 2.3 eV on Co)", "starting_structure": "a measured one from the Crystallography Open Database"}, "values": {"band_gap_eV": 1.44, "gap_type": "between opposite spins", "valence_top_at": "zone-boundary point k = (0.5, 0.5, −0.5)", "conduction_bottom_at": "Γ", "least_direct_gap_eV": 1.48, "least_direct_gap_at": "zone-boundary point k = (0.5, 0.5, −0.5)", "band_gap_with_spin_orbit_eV": null, "sizes_of_the_largest_moments_within_atomic_spheres_μB": {"Co": 2.61, "Re": 0.86}}, "ground_state": {"method": "r²SCAN+U", "program": "dft", "energy_above_hull_meV_per_atom": 12, "band_gap_eV": 0.46, "band_gap_with_spin_orbit_eV": 0.48, "magnetic_order": "ferrimagnetic", "kind_of_order_is_decided_in_this_method": false}, "notes_on_the_results": {"notes": ["The valence top is in the minority spin, and the conduction bottom in the other.", "HSE06 can hold up moments and open a false gap in a compound of a 4d or 5d metal that is really a metal, as many ruthenates and molybdates are.", "HSE06 with spin–orbit coupling isn't set up here for magnets. The change that the coupling makes in r²SCAN+U would leave a gap of 1.46 eV, but what it does to this partly filled shell there needn't hold in HSE06.", "The remaining notes are on the crystal's structure and ground state.", "The magnetic order is undecided, since the lowest states are too close to rank with confidence.", "The gap depends on the order: in r²SCAN+U and on the same k-points, another state, with opposed spins and no net moment, has a gap that is 0.06 eV wider."]}, "run_times": {"this_property": ["HSE06 single point with band energies (25 atoms, 24 k-points, bands at 6 k-points, spin-polarised): 3.1 min on 16 vCPUs (AMD EPYC)."]}}